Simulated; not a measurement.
{"formula": "Ce11O20", "space_group": "P-1", "property": "magnetic ordering temperature, exchange couplings and magnons", "method": {"name": "r²SCAN linear response, with a classical Monte Carlo", "program": "The DFT code and UppASD 6.0.2", "known_error": "Our tests had too few crystals with such spins to give its error, but a weak ferromagnet's temperature can be over ten times too high."}, "notes": ["These values belong to the calculated collinear order, which may well not be the real one, and another order would have others.", "The spins are turned slightly, with all the electrons free to relax, and the energy is mapped on E = −Σ J e·e over pairs of unit vectors, so a positive J favours parallel spins.", "The response is on a k-mesh of 216 points, with 322 empty bands and a smearing of 0.1 eV.", "The response leaves out the U with which the crystal was relaxed.", "The Curie–Weiss temperature is much rougher than an ordering temperature, and can have the wrong sign where couplings compete.", "An element's sites are numbered as they come in the structure.", "The remaining notes are on the crystal's structure and ground state.", "r²SCAN+U can choose the wrong magnetic order, or give one to a crystal that really has none."], "caution": "Some of these results are doubtful; see the notes after them.", "structure": {"cell": {"a": 6.729, "b": 6.775, "c": 10.276, "alpha": 96.04, "beta": 89.91, "gamma": 99.73}, "sites": [["Ce", "1a", 0, 0, 0], ["Ce", "2i", 0.1181, 0.5534, 0.1732], ["Ce", "2i", 0.1782, 0.1025, 0.3648], ["Ce", "2i", 0.2723, 0.6403, 0.5253], ["Ce", "2i", 0.3586, 0.1443, 0.7236], ["Ce", "2i", 0.472, 0.7363, 0.9181], ["O", "2i", 0.0471, 0.4291, 0.3714], ["O", "2i", 0.041, 0.1611, 0.7979], ["O", "2i", 0.1424, 0.6579, 0.9595], ["O", "2i", 0.1575, 0.9456, 0.5653], ["O", "2i", 0.2046, 0.2239, 0.1516], ["O", "2i", 0.3127, 0.7996, 0.3341], ["O", "2i", 0.3479, 0.0362, 0.9283], ["O", "2i", 0.3656, 0.3295, 0.5441], ["O", "2i", 0.4568, 0.8174, 0.7043], ["O", "2i", 0.4725, 0.5888, 0.127]], "relaxed_in": "r²SCAN+U (U = 1 eV on Ce)", "starting_structure": "a measured one from the Crystallography Open Database"}, "values": {"curie_temperature_K": null}, "ground_state": {"method": "r²SCAN+U", "program": "dft", "energy_above_hull_meV_per_atom": 0, "magnetic_order": "ferromagnetic", "kind_of_order_is_decided_in_this_method": false}, "notes_on_the_results": {"notes": ["Because of the f moments of Ce, none of the figures below is given as a value.", "An oxide or a halide without a gap is often a false metal, whose couplings can be far from the real crystal's.", "In this calculation it is a metal. Its spins are Ce1 0.65, Ce2 0.56, Ce3 0.64 and Ce4 0.48 μB, with what they induce around them. The moments on Ce5 (0.16 μB) and Ce6 (0.13 μB) count as induced, and not as spins. Spin–orbit coupling is left out, and the functional describes the f moments of Ce badly, so what follows may be far from the truth.", "The chief couplings in meV, each with the first atom's number of such neighbours: Ce2–Ce4 +0.88 (1 at 3.72 Å); Ce3–Ce4 +0.68 (1 at 3.79 Å), +6.81 (1 at 3.83 Å), +0.23 (1 at 3.86 Å), +0.77 (1 at 3.92 Å); Ce4–Ce4 +0.35 (1 at 3.84 Å); Ce2–Ce2 +0.54 (1 at 3.85 Å); Ce3–Ce3 +4.42 (1 at 3.88 Å); Ce1–Ce3 +0.75 (2 at 3.89 Å); Ce2–Ce3 +0.75 (1 at 3.98 Å). They are chosen by strength, number and nearness, and the strongest left out is Ce4–Ce4 +0.81 (1 at 3.88 Å).", "All of one atom's couplings add up to: Ce1 +6.74, Ce2 +7.14, Ce3 +17.0, Ce4 +12.8 meV. The model fades them out between 7 and 14 Å, and each sum is of the faded ones, though the chief couplings are given whole. Couplings that aren't listed change these sums markedly.", "In the model this order is stable against every small turn, so no spiral, canting or other order lies lower.", "In a classical Monte Carlo (UppASD) it orders at 29 K, against 52 K in mean field. Moments this small change their size as they turn, which the model leaves out, so the temperatures may be wrong by a factor of two or more. The Curie–Weiss temperature is +44 K.", "Magnons, by UppASD's linear spin-wave theory without anisotropy: their band is 89 meV wide, and the stiffness D of ħω = Dq² is 117 meV Å², the geometric mean of three principal values that run from 94 to 130. That is an exchange stiffness A of 0.41 pJ/m. The higher magnons would be broadened by the electrons' spin flips. The model holds these small moments at a fixed size, so its magnons may be far off.", "The remaining notes are on the crystal's structure and ground state.", "One compound that might be among its lowest competing phases, Ce₁₆O₂₇ (from the Materials Project, space group P1, with 86 atoms in its primitive cell), went uncalculated, so the energy above the hull may be too low.", "The magnetic order is undecided, since the lowest states are too close to rank with confidence.", "The ground state's Fermi level lies about 0.2 eV above a gap of about 2.2 eV, with 4 electrons between them for every 31 atoms.", "The crystal comes out as a metal with its U, which suits insulators: a U favours moments, and an order of charges or orbitals that would open a gap can be missed."]}, "run_times": {"this_property": ["r²SCAN single point (31 atoms, 36 k-points, spin-polarised, light settings): 3.6 min on 16 vCPUs (AMD EPYC).", "r²SCAN single point with exchange couplings, with its SCF unconverged (31 atoms, 216 k-points, spin-polarised): 14 min on 32 vCPUs (Intel Xeon).", "r²SCAN single point with exchange couplings (31 atoms, 216 k-points, spin-polarised): 5.1 h on 32 vCPUs (Intel Xeon).", "UppASD, classical Heisenberg Monte Carlo temperature scan with the model's ground state and spin waves (7 spins and 609 couplings per cell, supercells of some thousands of spins): 29 s on 16 vCPUs (AMD EPYC).", "Together these used 172 vCPU-hours."]}}